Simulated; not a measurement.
{"formula": "TlCoUSe3", "space_group": "Cmcm", "property": "band gap", "method": {"name": "HSE06, without phonons or spin–orbit coupling", "program": "dft", "known_error": "We have no test on such magnets, and in our tests on four magnetic dioxides of actinides HSE06 missed the measured gap by 0.3 eV on average."}, "notes": ["Whether the gap is direct is judged in the zone of the magnetic cell, which is twice as large as the crystal's primitive cell and folds its bands.", "HSE06 can open a false gap in a magnetic chalcogenide, pnictide or intermetallic compound of V, Cr, Fe, Co or Ni that is really a metal, or make a real gap far too wide: in one of our tests three times the measured one.", "Spin–orbit coupling, which is left out, splits a partly filled f shell, and may change this gap markedly.", "The remaining notes are on the crystal's structure and ground state.", "A partly filled 5f shell has several states in r²SCAN, and a calculation can end in one that is up to 0.1 eV per atom above the lowest, with another gap and another ranking of the magnetic orders.", "The ground state's moments on uranium are the spins alone, without the orbital moments that spin–orbit coupling brings. The real moments on uranium, and their order, may be quite different, or they may vanish.", "r²SCAN puts the filled 5f levels of uranium too high and the empty ones too low, so the real gap may be much wider than r²SCAN's.", "r²SCAN+rVV10 can choose the wrong magnetic order, or give one to a crystal that really has none.", "r²SCAN puts the magnetic metals Cr, Fe and Co too low in energy beside many of their compounds, so this crystal's energy above the hull may be too high."], "caution": "The crystal's structure or ground state is in some doubt; see the notes after the results.", "structure": {"cell": {"a": 4.01, "b": 14.476, "c": 10.674}, "sites": [["Tl", "4c", 0, 0.2572, 0.25], ["Co", "4c", 0, 0.5438, 0.25], ["U", "4a", 0, 0, 0], ["Se", "4c", 0, 0.9389, 0.25], ["Se", "8f", 0, 0.3663, 0.5611]], "relaxed_in": "r²SCAN+rVV10", "starting_structure": "a calculated one from the Alexandria database"}, "values": {"band_gap_eV": 1.71, "gap_type": "direct", "least_direct_gap_eV": 1.71, "band_gap_with_spin_orbit_eV": null}, "ground_state": {"method": "r²SCAN+rVV10", "program": "dft", "energy_above_hull_meV_per_atom": 8, "band_gap_eV": 0.58, "band_gap_with_spin_orbit_eV": 0.51, "magnetic_order": "antiferromagnetic"}, "notes_on_the_results": {"notes": ["HSE06 with spin–orbit coupling isn't set up here for magnets. The change that the coupling makes in r²SCAN+rVV10 would leave a gap of 1.64 eV, but what it does to this partly filled shell there needn't hold in HSE06.", "The remaining notes are on the crystal's structure and ground state.", "In its magnetic order, a distortion shifts atoms by up to 0.03 Å, which is averaged out in the structure that is given.", "The ground state's band edges weren't searched for again with spin–orbit coupling, so its gap with that may be too wide."]}, "run_times": {"this_property": ["HSE06 single point with band energies, 2 runs (24 atoms, 12 k-points, bands at 7 k-points, spin-polarised): 58 to 63 min each on 32 vCPUs (Intel Xeon).", "PBEsol+U single point, 2 runs (24 atoms, 4 k-points, spin-polarised): 48 s to 12 min each on 4 vCPUs (Intel Xeon).", "PBEsol+U search for the lowest filling of the orbitals (24 atoms, 4 k-points, spin-polarised, light settings): 24 min on 4 vCPUs (Intel Xeon).", "Together these used 67 vCPU-hours."]}}